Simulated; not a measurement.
{"property": "adsorption energy", "adsorbate": "CH3", "adsorbate_name": "methyl radical", "adsorbate_formula": "CH3", "surface": "bare CoSi₂(111), ending in a Si–Co–Si trilayer", "series": ["Adsorption of CHx on bare CoSi₂(111), ending in a Si–Co–Si trilayer, changing the number of H", "Adsorption of the radicals CH3, NH2, OH and F on bare CoSi₂(111), ending in a Si–Co–Si trilayer, changing the element", "Adsorption of CH3 on bare silicides and aluminides, changing the compound"], "definition": "The energy of the slab with one adsorbate, less those of the relaxed clean slab and the free adsorbate, so that a negative one means binding. It has no zero-point, thermal or spin–orbit term.", "method": "Plane-wave PAW DFT, with a dipole correction and Gaussian smearing of 0.2 eV, extrapolated to none. r²SCAN+rVV10 relaxed the slabs at a cutoff of 570 eV with a shifted 3×3 mesh. rev-vdW-DF2, vdW-DF2 and RPBE each relaxed the lowest structure and its references again, with no search of its own (so a looser form may be lower in it) and with the slab scaled to its own lattice, at 510 eV (570 for vdW-DF2). The free adsorbate is in a box, at Γ with 0.01 eV of smearing. The DFT code's cutoffs are the middle of a smooth edge, and its single points have its search for lower electronic states. The slab's runs have no spin, and that with the adsorbate was tested for a magnetic state.", "slab": "The slab was cut from the bulk crystal, with 3 Si–Co–Si trilayers. The lowest is held at the bulk's places. Its cell has 54 Si and 27 Co, and one adsorbate on one side, which is 0.91 per nm².", "search": "The learned potential PET-MAD with D3 and another learned potential proposed poses from 208 starts and 48 further moves. DFT took a few steps in 8 trials, and went on to relax 3. The search was for the whole molecule, and didn't look for its reactions, whose products may lie much lower. Starts were put in contact, so a barrier may lie between the gas and a structure here.", "known_errors": "This sort of face wasn't checked against measurements. On others r²SCAN+rVV10 mostly bound small adsorbates too strongly, with mean errors of 23% for atoms, radicals and CO on bare metals, 31% for other molecules there and 41% on bare conducting compounds. Against the RPA on its own structures, on Cu, Ru, Mo and TiN, r²SCAN+rVV10 bound molecules more strongly by 0.42 eV on average (44%, in 38 cases), and atoms and radicals by 0.45 eV (12%, in 17). rev-vdW-DF2 did so by 21% and 13%. In 70 random cases, two searches that were at least as thorough as this one differed by over 0.05 eV in five (by up to 1.2 eV, or about 50%), and in a sixth only one of them found a minimum with the molecule whole. So a lower structure is missed in a few per cent or more. In 25 cases, 1.3 to 2 times the area moved the energy by 0.02 eV on average (1%), and 0.19 at most. On ten metallic faces two more held layers moved CO's and O's energies by 0.06 eV on average (2%), and by 0.13 at most.", "adsorption_energy_eV": {"r²SCAN+rVV10": -2.39, "rev-vdW-DF2": -2.44, "vdW-DF2": -2.08, "RPBE": -2.06}, "agreement": "The 4 functionals agree on the sign. They span 0.38 eV, or 16% of r²SCAN+rVV10's value.", "in_r²SCAN+rVV10": {"geometry": {"about": "A bond here is a distance within 0.4 Å of the sum of two covalent radii, or 0.3 Å with H.", "binding": "Its C is bonded to 1 Si of the surface.", "bonds_to_the_surface": {"adsorbate C (which had bonds to 3 H) to surface Si": {"ang": [1.89], "bond_index_ICOBI": [0.9]}}, "height_of_its_lowest_C_over_the_outermost_Si_ang": 1.9, "its_most_changed_bonds_free_and_adsorbed_ang": {"C–H": [[1.078, 1.092], [1.078, 1.092], [1.078, 1.092]]}, "angles_free_and_adsorbed_deg": {"at its bonded C": [[120.0, 120.0, 120.0], [109.3, 109.3, 109.3]]}, "largest_move_in_the_slab_but_for_H_ang": {"Co": 0.12}, "shortest_distance_to_its_periodic_images_ang": 9.48}, "parts_of_the_energy_eV": {"straining_the_slab": 0.13, "straining_the_adsorbate": 0.32, "joining_the_two_in_those_shapes": -2.84}, "rVV10's_term_within_the_whole_eV": -0.14, "bader_charges_e": {"net_on_the_adsorbate's_atoms": -0.63, "at_its_closest_bonds_before_and_after": {"adsorbate C (which had bonds to 3 H)": [-0.1, -0.71], "surface Si": [0.41, 1.08]}}, "dipole_of_the_free_adsorbate_debye": 0.0, "work_function_clean_and_covered_eV": [5.33, 5.06], "moments_muB": {"free_adsorbate": 1.0, "clean_slab": 0.0, "slab_with_the_adsorbate": 0.0, "of_which_on_the_adsorbate_by_hirshfeld": 0.0}, "vibrations": {"about": "Harmonic and unscaled. The slab is fixed but for atoms bonded to the adsorbate (unless 6.5 or more times as heavy as their partner), so some modes are partly the slab's. The zero-point change is with all of it fixed. The adsorbed list has only modes with over 12% of their kinetic energy on the adsorbate. Modes against the surface are rough, and those under 100 cm⁻¹ aren't listed.", "free_per_cm": [3295, 3294, 3111, 1401, 1401, 552], "adsorbed_per_cm": [3108, 3107, 3009, 1427, 1426, 1232, 754, 754, 665, 205, 203, 115, 115], "change_of_zero_point_energy_on_adsorption_eV": 0.17}, "other_relaxed_structures": [{"binding": "Its C is bonded to 1 Co and 1 Si of the surface; 1 of its H is bonded to 1 Co of the surface.", "closest_bonds": ["adsorbate C (which had bonds to 3 H) to surface Si, 1.89 Å", "adsorbate H (which had bonds to 1 C) to surface Co, 1.82 Å"], "energy_from_the_same_zero_eV": -2.28}], "structure": {"about": "In Å, from the slab's nearest atom, with z along the outward normal.", "cell_ang": [[11.259, 0.0, 0.0], [-5.629, 9.75, 0.0], [0.0, 0.0, 25.0]], "adsorbate": ["C 0.00 0.00 1.89", "H -0.01 1.02 2.26", "H 0.89 -0.52 2.26", "H -0.89 -0.52 2.26"], "nearest_atoms_of_the_slab": ["Si 0.00 0.00 0.00", "Co 0.00 -2.20 -0.75", "Co -1.90 1.10 -0.76", "Co 1.91 1.10 -0.75", "Si -1.87 -3.26 -0.02", "Si -3.76 0.01 -0.03", "Si 1.87 -3.26 -0.03", "Si -1.89 3.25 -0.03", "Si 3.76 0.01 -0.03", "Si 1.89 3.25 -0.02", "Si -1.87 -1.09 -1.41", "Si 1.88 -1.09 -1.40", "Si 0.01 2.17 -1.41"]}}, "as_the_other_functionals_relaxed_it": {"rev-vdW-DF2": {"lattice_longer_by_percent": 0.8, "bond_from_its_C_to_Si_ang": 1.9}, "vdW-DF2": {"lattice_longer_by_percent": 3.1, "bond_from_its_C_to_Si_ang": 1.92}, "RPBE": {"lattice_longer_by_percent": 1.6, "bond_from_its_C_to_Si_ang": 1.92}}, "orbital_levels_from_the_vacuum_eV": {"about": "An empty level within 1.2 eV of the vacuum is left out.", "r²SCAN+rVV10": {"free_adsorbate": {"highest_filled": -5.86, "lowest_empty": -2.01}}}, "runs_below": "They are those on the slab with its adsorbate, and any that ran out of memory. The references' had like inputs, and are left out with their warnings. The first steps were stopped after six on purpose, which the DFT code can call a failure.", "run_times": ["relaxations with a learned potential, and not DFT (85 atoms): 9 s on one shared H100.", "search for poses with the learned potential PET-MAD-S 1.6.0 and D3 (85 atoms): 742 s on 16 vCPUs (AMD EPYC).", "r²SCAN+rVV10 first steps from several poses in the DFT code, 2 runs (85 atoms): 1,099 to 1,205 s each on 8 vCPUs (AMD EPYC).", "r²SCAN+rVV10 relaxation, 2 runs (85 atoms): 156 to 372 s each on 8 vCPUs (AMD EPYC).", "r²SCAN+rVV10 forces at displaced structures, for vibrations, in the DFT code (85 atoms): 3,028 s on 8 vCPUs (AMD EPYC).", "r²SCAN+rVV10 single point (85 atoms): 681 s on 16 vCPUs (AMD EPYC).", "r²SCAN+rVV10 single point (85 atoms): 348 s on 8 vCPUs (AMD EPYC).", "rev-vdW-DF2 relaxation (85 atoms): 212 s on 8 vCPUs (Intel Xeon).", "rev-vdW-DF2 single point (85 atoms): 84 s on 8 vCPUs (AMD EPYC).", "vdW-DF2 relaxation (85 atoms): 250 s on 8 vCPUs (AMD EPYC).", "vdW-DF2 single point (85 atoms): 98 s on 8 vCPUs (AMD EPYC).", "RPBE relaxation (85 atoms): 203 s on 8 vCPUs (AMD EPYC).", "RPBE single point (85 atoms): 86 s on 8 vCPUs (AMD EPYC)."]}